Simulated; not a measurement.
{"formula": "La7Ga3N2", "space_group": "Cmmm", "property": "relaxed structure and formation energy", "method": {"name": "r²SCAN", "program": "dft", "known_error": "On alloys and other crystals with few anions or none in our tests, it missed measured formation enthalpies by 0.05 eV per atom and volumes by 1.5% on average. Its competing phases and elements may have used any of our builds. Put on one zero, their energies agreed within 0.13 meV per atom in nine of ten, but about one magnetic run in fifty ended in another state."}, "notes": ["A learned potential took the relaxation's first steps, and DFT finished it. No distortion of lower symmetry was looked for, except any that an order of spins or orbitals brings, so the crystal may be unstable against one.", "The hull is built from a list of measured and predicted phases of these elements, in the same method. Most of those were relaxed by a learned potential and then loosely by DFT, which in a few left the potential's cell as it was.", "The states at the Fermi level are averaged over about 0.1 eV.", "A label such as La1 counts that element's sites, in the structure's order.", "The formation energy is relative to double hcp La, α-Ga and N₂ molecules.", "Our list of phases has no other structure of this formula, so none was compared."], "values": {"formation_energy_eV_per_atom": -0.846, "energy_above_hull_meV_per_atom": 65, "cohesive_energy_eV_per_atom": 4.65, "band_gap_eV": 0.0, "states_at_fermi_level_per_eV_per_atom": 0.69, "unenhanced_sommerfeld_coefficient_mJ_per_K2_per_mol_of_atoms": 1.63, "density_g_per_cm3": 6.39, "volume_Å3_per_atom": 26.2, "magnetic_order": "none", "dimensions_of_bonding": 3, "is_polar": false, "nearest_neighbours_Å": {"La–N": 2.48, "La–Ga": 3.31}, "neighbours": {"La1, La3 and La4": "2 N at 2.48 to 2.59 Å (172 to 180° apart), 8 La at 3.46 to 3.63 Å and 4 Ga at 3.31 to 3.57 Å", "La2": "1 N at 2.49 Å, 6 La (2 at 3.42, 2 at 3.58 and 2 at 3.63 Å) and 6 Ga at 3.57 Å", "Ga1": "12 La (4 at 3.53, 4 at 3.56 and 4 at 3.57 Å) [cuboctahedron]", "Ga2": "10 La (2 at 3.31, 2 at 3.47 and 6 at 3.57 Å)", "N": "6 La at 2.48 to 2.59 Å [NLa₆ octahedron, angles 86 to 94°]"}, "shortest_distances_of_other_pairs_Å": {"Ga–Ga": 3.86}, "lowest_mixture_of_other_formulas": [{"formula": "La3GaN", "space_group": "Pm-3m", "share_of_atoms": 0.833, "formation_energy_eV_per_atom": -0.955, "structure_is_by_analogy": true}, {"formula": "LaGa", "space_group": "Cmcm", "share_of_atoms": 0.167, "formation_energy_eV_per_atom": -0.69, "structure_is_from": "the Materials Project"}], "energy_above_that_mixture_meV_per_atom": 65}, "structure": {"cell": {"a": 5.117, "b": 24.855, "c": 4.945}, "sites": [["La", "2a", 0, 0, 0], ["La", "4i", 0, 0.2044, 0], ["La", "4i", 0, 0.3964, 0], ["La", "4j", 0, 0.0977, 0.5], ["Ga", "2c", 0.5, 0, 0.5], ["Ga", "4j", 0, 0.308, 0.5], ["N", "4i", 0, 0.1043, 0]], "relaxed_in": "r²SCAN", "before_relaxation": {"source": "a calculated one from the Alexandria database", "space_group": "Cmmm", "cell": {"a": 5.098, "b": 24.712, "c": 4.983}, "sites": [["La", "2a", 0, 0, 0], ["La", "4i", 0, 0.2036, 0], ["La", "4i", 0, 0.3974, 0], ["La", "4j", 0, 0.0987, 0.5], ["Ga", "2c", 0.5, 0, 0.5], ["Ga", "4j", 0, 0.304, 0.5], ["N", "4i", 0, 0.1044, 0]]}}, "notes_on_the_results": {"notes": ["No lower state came from starting with parallel or opposed spins. The first, coarse run had moments, which died in the relaxation."]}, "run_times": {"relaxation_and_ground_state": ["The learned potential PET-MAD, first guess at the structure, which DFT may not use (12 atoms): 19 s on 4 vCPUs (AMD EPYC).", "r²SCAN single point, 12 runs (12 atoms): from 13 s (100 k-points, light settings) to 63 s (100 k-points, spin-polarised, light settings) on 4 vCPUs (AMD EPYC), summing to 6.5 min.", "r²SCAN single point, 2 runs: 14 s (12 atoms, 280 k-points) and 20 s (24 atoms, 50 k-points, spin-polarised, light settings) on 16 vCPUs (AMD EPYC).", "r²SCAN relaxation, 2 runs (12 atoms, 128 k-points, spin-polarised, 6 steps): 32 to 33 s each on 16 vCPUs (AMD EPYC).", "r²SCAN single point with band energies (12 atoms, 144 k-points, bands at 124 k-points): 19 s on 16 vCPUs (AMD EPYC).", "Together these used 59 vCPU-minutes."]}}